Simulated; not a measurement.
{"step": "Al(CH3)3I* → Al(CH3)3* + I*", "face": "Al₃Ti(110)", "about": "Part of a network of reactions for the thermal atomic layer deposition of Al3Ti on itself. The slab was cut from the crystal at rev-vdW-DF2's lattice (a = 3.833, c = 8.610 Å), and is 8.1 Å thick, with its lowest 57% of atoms held and Al outermost. In rev-vdW-DF2 it had the lowest surface energy of 23 endings of 9 low-index faces that aren't polar, each in its smallest cell, at chemical potentials midway between those of the film's equilibria with its two neighbouring solids. In rev-vdW-DF2's tests of this slab with Cl, CO and an adatom, a finer k-mesh than the energies' moved an energy of adsorption by up to 0.03 eV (1.9%), a wider cell (where the site was the same) by 0.007 eV (0.5%), and more held layers by 0.07 eV (4.5%), where the percentages are of those energies' mean size.", "method": "Plane-wave PAW DFT in our DFT code. rev-vdW-DF2 made the structures and vibrations, from starts that learned potentials proposed, and r²SCAN+rVV10, optB88-vdW and RPBE are single points on those structures. optB88-vdW is close kin to rev-vdW-DF2, so their agreement shows little, and RPBE has no dispersion, so it binds large fragments too weakly. A star marks what is adsorbed. Each fragment is alone in its cell on a clean face, where a film that grows is crowded and rough. Energies are electronic, with no zero-point energy unless they say so. The slab is Al66Ti18, with its lowest 48 atoms held, in a cell of 1.40 nm² by 27.5 Å, with a dipole correction. Its k-mesh is 2×2 shifted for structures and 3×3 shifted for energies, which are extrapolated from a Gaussian smearing of 0.2 eV. Each energy had a search for lower electronic states. rev-vdW-DF2's also tested for a magnet, and the other methods have spin only where it found one. Wavenumbers are with the slab held still, so by the reduced mass the stretch of a bond to one of its atoms is too low, by up to about half where that atom is much the lighter. Reactants and products are each at their lowest found, and apart, from runs that aren't among those timed here. For a metal complex that any cycle doses, a whole silane, H2, O2, O3 and N2O, that is only among the forms in which it lands from the gas. Atoms count as bonded within 1.22 times the sum of their covalent radii plus 0.1 Å, and hollows of different stacking aren't told apart.", "search": "The learned potential PET-MAD began 18 scans and 40 guesses with the bonds half made, and refined the lowest, which it also tried at 24 other places. Another learned potential climbed from 32 copies of the lowest tops. DFT tried 3 of the lowest paths, and a lower one may exist. Moves between sites and conformers are taken to be faster than the step. One calculator jumped between all these structures, which is the likely cause of any warning on its trajectory's energy.", "known_errors": ["Against 15 barriers of small molecules on Ru, Rh, Ir and NiAl, derived from measurements (three are those of functionals that match molecular beams, one of them RPBE), the mean absolute error was 0.41 eV (46% of the mean size) in rev-vdW-DF2, 0.50 (55%) in r²SCAN+rVV10, 0.35 (39%) in optB88-vdW and 0.16 (18%) in RPBE. On average rev-vdW-DF2 put the 7 from the gas 0.56 eV (77%) too low, the 5 splittings on the surface 0.29 eV (31%) too low and the 3 recombinations 0.28 eV (22%) too high. In rev-vdW-DF2, 29 differences between them of over 0.2 eV (0.87 on average) were 58% off, and 86% had the right sign. So rev-vdW-DF2 missed our pass mark (0.2 eV and 25%, with differences under 50% off and 85% right in sign). RPBE met it. Trends between faces are barely tested. No measured case had a halogen, a precursor or a large ligand, or was on Mo or a silicide.", "In all 26 whole reactions that were checked against tabulated enthalpies (of metal halides, carbonyls and RuO₄), all four methods put the way from the gaseous precursor to the film too far uphill, by a mean 1.6 to 1.9 eV a molecule (47% to 57% of the mean size). Their spread doesn't show this error, and how it's shared among the steps is unknown.", "A random 162 steps were searched again on PET-MAD alone, about three times as hard and from another seed. In rev-vdW-DF2 its top was over 0.1 eV lower (about 14% of a typical barrier) in 24, and that much higher in 11. Only 10 of the lower ones were converged saddles that lead to the products, and those were at most 0.5 eV lower.", "As a test of the program alone, VASP made r²SCAN+rVV10 single points on the same structures for 1099 steps of smaller fragments without spin. Its barriers differed from our DFT code's by a mean 0.004 eV (0.6% of their mean size), and by at most 0.03."], "outcome": "On the lowest proposed path DFT couldn't converge this step's saddle, so the barrier is only an estimate, which may be too high or too low. The top is no stationary point: DFT relaxed it with its reacting coordinates held where PET-MAD's path was highest, and with springs on any other bond within the adsorbate that was about to part. ", "reaction_energy_eV": {"rev-vdW-DF2": -0.37, "r²SCAN+rVV10": -0.53, "optB88-vdW": -0.23, "RPBE": -0.14, "range": "0.39 eV, 123% of their mean size (0.30 eV without RPBE)", "signs": "agree"}, "in_rev-vdW-DF2": {"apart": {"Al(CH3)3I*": "I to 1 Al", "Al(CH3)3*": "Al to 2 Al and 1 Ti; C to 1 Al (×2)", "I*": "I to 2 Al"}, "at_the_top": {"bonds_to_the_slab_Å": {"I14–Al(s)": [2.79, 2.83]}, "own_bonds_Å": {"Al1–C2": 1.97, "Al1–C6": 1.97, "Al1–C10": 1.96}, "bader_charge_e": -0.76, "bader_charges_e": {"Al1": 2.25, "C2": -0.73, "C6": -0.73, "C10": -0.73, "I14": -0.7}, "work_function_eV": {"clean": 4.3, "with_it": 4.42}, "largest_move_of_a_slab_atom_Å": 0.07, "wavenumbers_cm-1": "24i 12 22 34 39 46 51 71 92 102 116 118 168 170 173 500 532 550 570 618 631 685 723 730 1155 1168 1183 1386 1388 1393 1396 1400 1406 2896 2900 2922 2961 2965 2984 2993 2999 3016"}}, "run_times": ["a search for a fragment's poses with the learned potential PET-MAD (98 atoms): 614 s on 16 vCPUs (AMD EPYC).", "a search for a step's saddles with the learned potential PET-MAD (98 atoms): 1,833 s on 16 vCPUs (AMD EPYC).", "rev-vdW-DF2 search for a saddle and its ends in our DFT code, with the learned potential PET-MAD choosing the steps, 2 runs (98 atoms): 464 to 2,462 s each on 16 vCPUs (Intel Xeon).", "rev-vdW-DF2 relaxation of a slab in our DFT code (84 atoms): 22 s on 16 vCPUs (AMD EPYC).", "rev-vdW-DF2 single point on a slab in our DFT code, with a search for lower electronic states, 3 runs (84 to 98 atoms): 15 to 599 s each on 16 vCPUs (AMD EPYC, Intel Xeon).", "r²SCAN+rVV10 single point on a slab in our DFT code, with a search for lower electronic states, 2 runs (84 to 98 atoms): 85 to 225 s each on 16 vCPUs (AMD EPYC, Intel Xeon).", "optB88-vdW single point on a slab in our DFT code, with a search for lower electronic states, 2 runs (84 to 98 atoms): 29 to 196 s each on 16 vCPUs (AMD EPYC, Intel Xeon).", "RPBE single point on a slab in our DFT code, with a search for lower electronic states, 2 runs (84 to 98 atoms): 21 to 112 s each on 16 vCPUs (AMD EPYC, Intel Xeon).", "searches for saddles and their ends with a learned potential, and not DFT (98 atoms): 7 s on one shared H100.", "rev-vdW-DF2 force constants of an adsorbate by finite differences in our DFT code, 3 runs (98 atoms): 436 to 625 s each on 16 vCPUs (AMD EPYC)."]}